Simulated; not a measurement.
{"formula": "Co4Ir5", "space_group": "Immm", "property": "plasma frequency and Fermi velocity", "method": {"name": "r²SCAN", "program": "The DFT code and BoltzTraP2 26.3.1", "known_error": "In our tests on 28 metals, its plasma frequencies missed the measured ones by 13% in the median and were mostly too high, most of all in the magnets Fe and FeSn, at 1.7 and 2.6 times the measured."}, "notes": ["BoltzTraP2 interpolated the bands from 2727 irreducible k-points. The sums over the Fermi surface are at 300 K, without spin–orbit coupling. The plasma frequency is Drude's, unscreened. All electrons are taken to have one mean free path λ, which isn't calculated. Correlations that make electrons heavier are left out.", "These are the figures of the magnetic order that is given, and can change much with that order.", "The remaining notes are on the crystal's structure and ground state.", "r²SCAN puts the magnetic metals Cr, Fe and Co too low in energy beside many of their compounds, so one that has been made can seem unstable, most of all where that element is among its competing phases.", "r²SCAN can give a metal moments that are too large, or that the real one lacks, and can choose the wrong order."], "values": {"plasma_frequency_eV": 4.35, "rms_fermi_velocity_1e5_m_per_s": 3.02, "resistivity_times_mean_free_path_1e-16_ohm_m2": 9.1, "lowest_plasma_frequency_eV": 3.21, "highest_plasma_frequency_eV": 5.69, "resistivity_times_mean_free_path_along_best_axis_1e-16_ohm_m2": 5.76, "resistivity_times_mean_free_path_along_worst_axis_1e-16_ohm_m2": 15.4}, "structure": {"cell": {"a": 2.665, "b": 7.925, "c": 10.971}, "sites": [["Co", "8l", 0, 0.3357, 0.334], ["Ir", "2a", 0, 0, 0], ["Ir", "4g", 0, 0.3286, 0], ["Ir", "4i", 0, 0, 0.3275]], "relaxed_in": "r²SCAN", "starting_structure": "a calculated one from the Alexandria database"}, "ground_state": {"method": "r²SCAN", "program": "dft", "energy_above_hull_meV_per_atom": 71, "magnetic_order": "antiferromagnetic"}, "notes_on_the_results": {"notes": ["The plasma frequency is 5.69 eV along a, 3.75 along b and 3.21 along c, with a root mean square of 4.35. On their own k-mesh, these sums have 1.02 states per eV and atom at the Fermi level.", "The resistivity times λ is 5.76 × 10⁻¹⁶ Ω m² along a, 11.0 along b and 15.4 along c, with a harmonic mean of 9.10."]}, "run_times": {"this_property": ["r²SCAN single point with band energies, 26 runs (18 atoms, 420 k-points, spin-polarised): from 41 s (bands at 160 k-points) to 2.2 min (bands at 273 k-points) on 16 vCPUs (AMD EPYC), summing to 31 min.", "BoltzTraP2, band interpolation and Boltzmann transport, 5 runs (18 atoms, 44 bands): from 11 s (66 irreducible k-points) to 92 s (2,727 irreducible k-points) on 4 vCPUs (AMD EPYC), summing to 2.4 min.", "Together these used 8.3 vCPU-hours."]}}